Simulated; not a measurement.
{"formula": "EuBe2P2", "space_group": "P-3m1", "property": "plasma frequency and Fermi velocity", "method": {"name": "r²SCAN", "program": "The DFT code and BoltzTraP2 26.3.1", "known_error": "In our tests on 28 metals, its plasma frequencies missed the measured ones by 13% in the median and were mostly too high, most of all in the magnets Fe and FeSn, at 1.7 and 2.6 times the measured."}, "notes": ["BoltzTraP2 interpolated the bands from 776 irreducible k-points. The sums over the Fermi surface are at 300 K, without spin–orbit coupling. The plasma frequency is Drude's, unscreened. All electrons are taken to have one mean free path λ, which isn't calculated. Correlations that make electrons heavier are left out.", "r²SCAN puts europium's filled 4f states too high, so the real crystal may be a semiconductor, with no Fermi surface.", "These are the figures of the magnetic order that is given, and can change much with that order.", "The remaining notes are on the crystal's structure and ground state.", "r²SCAN can make the volume of a compound of divalent Eu 5% too small.", "r²SCAN can choose the wrong magnetic order in a metal."], "caution": "The crystal's structure or ground state is in some doubt; see the notes after the results.", "values": {"plasma_frequency_eV": 1.61, "rms_fermi_velocity_1e5_m_per_s": 2.85, "resistivity_times_mean_free_path_1e-16_ohm_m2": 63.6, "lowest_plasma_frequency_eV": 0.86, "highest_plasma_frequency_eV": 1.87, "resistivity_times_mean_free_path_along_best_axis_1e-16_ohm_m2": 49.6, "resistivity_times_mean_free_path_along_worst_axis_1e-16_ohm_m2": 145, "spin_polarisation_of_current_percent": 100}, "structure": {"cell": {"a": 3.778, "c": 6.729}, "sites": [["Eu", "1a", 0, 0, 0], ["Be", "2d", "1/3", "2/3", 0.3775], ["P", "2d", "1/3", "2/3", 0.7098]], "relaxed_in": "r²SCAN", "starting_structure": "a calculated one, made by putting other elements into a structure from the Materials Project or the Crystallography Open Database and relaxing it with the learned potential PET-OMat"}, "ground_state": {"method": "r²SCAN", "program": "dft", "energy_above_hull_meV_per_atom": 0, "magnetic_order": "ferromagnetic"}, "notes_on_the_results": {"notes": ["The plasma frequency is 1.87 eV in the ab plane and 0.86 along c, with a root mean square of 1.61.", "The resistivity times λ is 49.6 × 10⁻¹⁶ Ω m² in the ab plane and 145 along c, with a harmonic mean of 63.6.", "The mean plasma frequency is 1.61 eV for the majority spin and 0.01 eV for the minority spin, which add in squares. In these sums the two spins have 0.20 and 0.00 states per eV and atom. With one relaxation time, the current's spin polarisation is 100%, in favour of the majority spin.", "The remaining notes are on the crystal's structure and ground state.", "r²SCAN puts europium's filled 4f states too high, which often closes a gap, and then makes its magnetic order unreliable. In that functional the crystal's electrons nearly fill whole bands, so the real one may well be a semiconductor."]}, "run_times": {"this_property": ["r²SCAN single point with band energies, 5 runs (5 atoms, 1,352 k-points, spin-polarised): from 5 s (bands at 320 k-points) to 28 s (bands at 294 k-points) on 16 vCPUs, summing to 61 s.", "BoltzTraP2, band interpolation and Boltzmann transport, 3 runs (5 atoms, 9 bands): from 7 s (294 irreducible k-points) to 9 s (776 irreducible k-points) on 4 vCPUs (AMD EPYC), summing to 24 s.", "Together these used 18 vCPU-minutes."]}}